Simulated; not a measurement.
{"property": "binding of a point defect to a dislocation", "host": "InP", "host_structure": "zinc-blende", "dislocation": "perfect 60° dislocation", "burgers_vector": "1/2⟨110⟩, 4.18 Å long", "line": "⟨110⟩", "glide_plane": "{111}", "core": "In core", "form": "glide set, with a 5/7 ring and a single period (rings as seen along the line)", "defect": "Ga in place of In", "series": ["Substitutes for In, and its vacancy, at the perfect 60° dislocation (In core) in InP, by defect", "Ga in place of In at the dislocations of InP, by dislocation"], "definition": "The defect's energy in the perfect crystal less that at its best place found at the core, each over the same cell without it, so that a positive value means attraction. The defect is defined by the atoms added and removed, and may take any shape. The main value has the Fermi level at the middle of each method's own gap, and on each side the charge that HSE06 makes stable there, among those found. The cores' own bands keep their filling.", "cell": "A periodic cell of 576 atoms, 16.7 Å long along the line, has two straight dislocations of opposite sign. Each lies 20 Å from the nearest other, and the cell was strained to cancel its mean stress, except along the line. They were begun undissociated, and the cell is too small for widely split partials. The two cores are chemically unlike, and can carry opposite charges, which shifts each one's electrostatic potential. One dislocation takes the defect.", "method": "Plane-wave PAW DFT in our DFT code, at 0 K, with no vibrations or spin–orbit coupling. Every run has a cutoff of 330 eV (the middle of its fade, and below the program's default for many elements) and Gaussian smearing of 0.01 eV. r²SCAN relaxed the structures, at its own lattice. The values in HSE06 and a dielectric-dependent r²SCAN hybrid (10.3% exact exchange, which is 1/ε∞ in r²SCAN) are single points on those. Each supercell's energy follows our DFT code's search for lower electronic states, magnetic ones included. The reference is a perfect supercell of 576 atoms with the same length along the line. Forces are under 0.02 eV/Å, at the k-point (¼, ¼, ¼). Charged cells have Kumagai and Oba's correction, with r²SCAN's static permittivity (a mean of 12.7), and the two cells are aligned by the potential at the atoms farthest from the cores. A charge counts only where our own test finds its carriers bound to the defect, and not spread through the cell or along a core. A carrier that only a hybrid's own relaxation would trap is missed.", "search": "At the core the learned potential PET-MAD made 56 relaxations, from unlike sites and from random leaps. At each charge of the main search another learned potential relaxed 35 starts. DFT relaxed 23 structures: the lowest of those and some sites picked for their strain or bonding, and at other charges its own lowest and some with a bond opened. The perfect crystal was searched likewise, with 3 in DFT.", "known_errors": "This kind of calculation missed its small check against measurements. In Si, r²SCAN binds neutral O 44% and neutral B 90% more strongly than measured, and neutral Au 53% more weakly, though measurements average over sites. A weaker check of sites, mostly against images of nitride alloys, passed with 9 of 10: in eight cases in GaN, AlN and diamond (four from one experiment) r²SCAN puts the solute on the observed side of the core, as its size alone would, and in GaN it picks the dislocation that gathers more Al, but not the one that gathers more Mg. Binding energies in other hosts, and the charge levels, are unchecked. In 15 repeats, a cell with 1.8 times the atoms changed r²SCAN's binding by 0.025 eV (3%) on average, and by up to 0.08 eV (20%) for a charged dopant in GaAs. In 5, a longer line changed it by 0.016 eV (1%) on average. In 29 random cases, two searches from different seeds, one twice as wide and neither with exchanges of atoms, gave main values within 0.05 eV in 25. For a vacancy and an interstitial in SiC they differed by 0.6 and 0.7 eV (19 and 66%). In 6 cases the energy at some charge differed by over 0.1 eV, so the other charges and the levels are less sure. On 67 bindings in 14 semiconductors, r²SCAN in VASP differed by 0.024 eV (2%) on average, and at most by 0.18 eV (43%), for Cu in InP. That leaves out five in which VASP ended in another spin state, and those in which it gave no value. In 58 tests of r²SCAN, PBEsol and RPBE on small cells, these settings gave forces within 0.5% of those at 600 eV with the default cores.", "charge": {"at_the_core": 0, "in_the_perfect_crystal": 0}, "binding_energy_eV": {"r²SCAN": 0.28, "HSE06": 0.29, "dielectric-dependent r²SCAN hybrid": 0.29}, "agreement": "All find attraction. They span 0.01 eV, or 3% of their mean size.", "by_charge": {"+2": {"r²SCAN at the core": "leaves holes in a band", "r²SCAN in the perfect crystal": "leaves holes in a band"}, "0": {"r²SCAN at the core": "4 P at 2.35–2.40 Å, 0.0 μB", "r²SCAN in the perfect crystal": "4 P at 2.40–2.41 Å, 0.0 μB", "binding_eV": {"r²SCAN": 0.28, "HSE06": 0.29}}, "−1": {"r²SCAN at the core": "4 P at 2.35–2.38 Å, 1.0 μB, but not stable while the clean core is neutral, so the core itself may hold these carriers", "r²SCAN in the perfect crystal": "not calculated"}, "−2": {"r²SCAN at the core": "4 P at 2.34–2.38 Å, 0.0 μB, but not stable while the clean core is neutral, so the core itself may hold these carriers", "r²SCAN in the perfect crystal": "leaves electrons in a band"}}, "charge_levels": {"about": "Transitions between the charges that count, in eV above the perfect crystal's valence edge, so with no shallow, hydrogen-like ones. HSE06 has only the charges that r²SCAN makes stable, or nearly so, in or near its gap, at the core or in the crystal. The core's are given only within the window in which the clean core stays neutral, as judged by the clean array's bands and by opening or forming a bond to trap two carriers, with like trials of one.", "r²SCAN": {"crystal's_gap": 1.03, "in_the_perfect_crystal": "none found", "window": [0.22, 0.89], "at_the_core": "none found", "binding_eV_with_the_Fermi_level_at_the_window's_ends": [0.28, 0.28]}, "HSE06": {"crystal's_gap": 1.36, "in_the_perfect_crystal": "none found", "window": [0.24, 1.2], "at_the_core": "none found", "binding_eV_with_the_Fermi_level_at_the_window's_ends": [0.29, 0.29]}}, "by_place": {"about": "r²SCAN's binding at each unlike place that it relaxed, with the charge 0 there and in the perfect crystal.", "columns": ["x from the core's middle (Å)", "y", "the clean site's volume (% over the crystal's)", "nearest atoms", "binding (eV)"], "rows": [[2.0, 4.3, -5.2, "4 P at 2.35–2.40 Å", 0.28], [-1.6, 4.3, -5.5, "4 P at 2.35–2.39 Å", 0.24], [2.6, 1.0, 2.7, "3 P + 1 In at 2.35–2.62 Å", 0.12], [-0.1, 1.2, 22.7, "2 P + 1 In at 2.31–2.63 Å", 0.05], [-9.7, -9.6, 0.0, "4 P at 2.40–2.41 Å", 0.0, "between the dislocations"]]}, "structures_in_r²SCAN": {"about": "Of the main states. Atoms are given in Å from the guest, with z along the line, and at the core y normal to {111}. The crystal's nearest neighbours are 2.56 Å apart. A Löwdin charge depends on its basis, and suits only a comparison of the two places.", "clean_core": {"period_ang": 4.18, "in_8.35_ang_of_line": {"rings_of_3_4_5_or_7_atoms": {"5": 2, "7": 6}, "atoms_without_their_four_usual_neighbours": {"In bonded to 1 In and 2 P": 2, "In bonded to 1 In and 3 P": 2}}, "shortest_and_longest_bonds_ang": {"In–P": [2.48, 2.73], "In–In": [2.75, 2.75]}, "least_and_greatest_bond_angle_deg": [92, 144]}, "at_the_core": {"ang_from_the_core's_middle": 4.7, "side": "the extra half-plane's (compressed)", "clean_site's_Voronoi_volume_percent_over_the_crystal's": -5.2, "clean_site's_neighbours": {"P": 4}, "electron's_potential_energy_at_the_clean_site_over_the_far_atoms'_eV": 0.16, "nearest_atoms": "4 P at 2.35–2.40 Å", "ang_off_its_site": 0.04, "host_atoms_that_moved_over_0.3_bonds": 0, "Lowdin_charge_e": 0.14, "moment_added_to_the_cell_muB": 0.0, "atoms": ["Ga 0.00 0.00 0.00", "P 0.01 2.35 0.03", "P 1.06 -0.84 1.92", "P -2.21 -0.81 0.09", "P 1.04 -0.83 -2.00", "In 0.62 -3.35 1.84", "In -1.99 -3.17 1.01", "In 3.49 -0.14 1.88", "In -3.47 -0.02 -1.96", "In 2.40 3.20 -0.08", "In -1.16 3.27 -2.02", "In -1.16 3.27 2.11", "In 0.60 -3.33 -2.27", "In -3.48 -0.02 2.18", "In 0.02 0.00 4.11", "In 3.46 -0.15 -2.24", "In 0.02 0.00 -4.15"]}, "in_the_perfect_crystal": {"nearest_atoms": "4 P at 2.40–2.41 Å", "ang_off_its_site": 0.0, "host_atoms_that_moved_over_0.3_bonds": 0, "Lowdin_charge_e": 0.15, "moment_added_to_the_cell_muB": 0.0, "relaxation_volume_from_the_cell's_pressure_ang3": -12.1, "atoms": ["Ga 0.00 0.00 0.00", "P 0.00 2.40 0.00", "P -2.27 -0.80 0.00", "P 1.13 -0.80 1.97", "P 1.13 -0.80 -1.97", "In 3.57 0.00 2.06", "In -1.19 3.37 2.07", "In 1.19 -3.37 2.06", "In -1.19 3.37 -2.07", "In -3.57 0.00 2.07", "In 3.57 0.00 -2.06", "In 2.38 3.37 0.00", "In 1.19 -3.37 -2.06", "In -3.57 0.00 -2.07", "In -2.38 -3.37 0.00", "In 0.00 0.00 4.14", "In 0.00 0.00 -4.14"]}}, "run_times": ["r²SCAN relaxation of the host alone in the dipole's cell, with a search for lower electronic states, in our DFT code (576 atoms): 53 s on one H200.", "a search of a defect's sites and shapes, with the learned potential PET-MAD, 2 runs (576 atoms): 143 to 162 s each on 16 vCPUs (Intel Xeon).", "r²SCAN relaxation of the defect in the dipole's cell, with a search for lower electronic states, in our DFT code, 23 runs (576 atoms): 52 to 456 s each on one H100.", "relaxations with a learned potential, and not DFT, 7 runs (576 atoms): 3 to 11 s each on one shared H100.", "r²SCAN relaxation of the host after the guest has left, in the dipole's cell, with a search for lower electronic states, in our DFT code, 4 runs (576 atoms): 57 to 62 s each on one H100.", "HSE06 single point of the defect in the dipole's cell, with a search for lower electronic states, in our DFT code, 3 runs (576 atoms): 122 to 132 s each on one H100.", "HSE06 single point of the host alone in the dipole's cell, with a search for lower electronic states, in our DFT code (576 atoms): 116 s on one H100.", "r²SCAN relaxation of carriers that the clean core traps, in the dipole's cell, with a search for lower electronic states, in our DFT code, 6 runs (576 atoms): 145 to 476 s each on one H100.", "HSE06 single point of carriers that the clean core traps, in the dipole's cell, with a search for lower electronic states, in our DFT code, 3 runs (576 atoms): 125 to 128 s each on one H100.", "dielectric-dependent r²SCAN hybrid single point of the defect in the dipole's cell, with a search for lower electronic states, in our DFT code (576 atoms): 160 s on one H100.", "dielectric-dependent r²SCAN hybrid single point of the host alone in the dipole's cell, with a search for lower electronic states, in our DFT code (576 atoms): 153 s on one H100.", "r²SCAN relaxation of the host alone in the perfect supercell, with a search for lower electronic states, in our DFT code (576 atoms): 46 s on one H100.", "r²SCAN relaxation of the defect in the perfect supercell, with a search for lower electronic states, in our DFT code, 3 runs (576 atoms): 48 to 62 s each on one H100.", "HSE06 single point of the defect in the perfect supercell, with a search for lower electronic states, in our DFT code (576 atoms): 122 s on one H100.", "HSE06 single point of the host alone in the perfect supercell, with a search for lower electronic states, in our DFT code (576 atoms): 111 s on one H200.", "dielectric-dependent r²SCAN hybrid single point of the defect in the perfect supercell, with a search for lower electronic states, in our DFT code (576 atoms): 165 s on one H100.", "dielectric-dependent r²SCAN hybrid single point of the host alone in the perfect supercell, with a search for lower electronic states, in our DFT code (576 atoms): 148 s on one H200."]}